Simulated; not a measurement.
{"formula": "Ca2YMg6", "space_group": "P6/mmm", "property": "plasma frequency and Fermi velocity", "method": {"name": "r²SCAN", "program": "The DFT code and BoltzTraP2 26.3.1", "known_error": "In our tests on 28 metals, its plasma frequencies missed the measured ones by 13% in the median and were mostly too high, most of all in the magnets Fe and FeSn, at 1.7 and 2.6 times the measured."}, "notes": ["BoltzTraP2 interpolated the bands from 1188 irreducible k-points. The sums over the Fermi surface are at 300 K, without spin–orbit coupling. The plasma frequency is Drude's, unscreened. All electrons are taken to have one mean free path λ, which isn't calculated. Correlations that make electrons heavier are left out."], "values": {"plasma_frequency_eV": 4.17, "rms_fermi_velocity_1e5_m_per_s": 4.83, "resistivity_times_mean_free_path_1e-16_ohm_m2": 15.0, "lowest_plasma_frequency_eV": 3.8, "highest_plasma_frequency_eV": 4.82, "resistivity_times_mean_free_path_along_best_axis_1e-16_ohm_m2": 11.1, "resistivity_times_mean_free_path_along_worst_axis_1e-16_ohm_m2": 18.3}, "structure": {"cell": {"a": 9.13, "c": 3.494}, "sites": [["Ca", "2c", "1/3", "2/3", 0], ["Y", "1a", 0, 0, 0], ["Mg", "6k", 0.3296, 0, 0.5]], "relaxed_in": "r²SCAN", "starting_structure": "a calculated one from the Alexandria database"}, "ground_state": {"method": "r²SCAN", "program": "dft", "energy_above_hull_meV_per_atom": 80, "magnetic_order": "none"}, "notes_on_the_results": {"notes": ["The plasma frequency is 3.80 eV in the ab plane and 4.82 along c, with a root mean square of 4.17. On their own k-mesh, these sums have 0.80 states per eV and atom at the Fermi level.", "The resistivity times λ is 18.3 × 10⁻¹⁶ Ω m² in the ab plane and 11.1 along c, with a harmonic mean of 15.0."]}, "run_times": {"this_property": ["r²SCAN single point with band energies (9 atoms, 275 k-points, bands at 35 k-points): 15 s on 4 vCPUs (AMD EPYC).", "r²SCAN single point with band energies, 8 runs (9 atoms, 275 k-points): from 8 s (bands at 100 k-points) to 16 s (bands at 1,188 k-points) on 16 vCPUs (AMD EPYC), summing to 93 s.", "BoltzTraP2, band interpolation and Boltzmann transport, 5 runs (9 atoms, 8 bands): from 6 s (35 irreducible k-points) to 19 s (1,188 irreducible k-points) on 4 vCPUs (AMD EPYC), summing to 50 s.", "Together these used 29 vCPU-minutes."]}}